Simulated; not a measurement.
{"formula": "CaRu2", "space_group": "P6_3/mmc", "property": "magnetic ground state among collinear orders", "method": {"name": "r²SCAN", "program": "dft", "known_error": "On metals with no moment on V to Ni or in an f shell in our tests, it told rightly whether a magnet has a net moment or is an antiferromagnet in 4 of 7, gave moments to 7 of 18 that have no magnetic order, and made weak magnets' moments several times too large. Its competing phases and elements may have used any of our builds. Put on one zero, their energies agreed within 0.13 meV per atom in nine of ten, but about one magnetic run in fifty ended in another state."}, "notes": ["The moments are spins alone, and a site's is that within a sphere whose radius is about 0.4 of its atom's shortest bond.", "A label such as Ru1 counts that element's sites, in the structure's order."], "caution": "Some of these results are doubtful; see the notes after them.", "structure": {"cell": {"a": 5.276, "c": 8.752}, "sites": [["Ca", "4f", "1/3", "2/3", 0.065], ["Ru", "2a", 0, 0, 0], ["Ru", "6h", 0.8287, 0.6574, 0.25]], "relaxed_in": "r²SCAN", "starting_structure": "a calculated one from the Open Quantum Materials Database"}, "values": {"magnetic_order": "ferromagnetic", "kind_of_order_is_decided_in_this_method": false, "net_moment_μB_per_formula_unit": 0.97, "magnetisation_T": 0.22, "site_moments_μB": {"Ca": -0.04, "Ru1": 0.45, "Ru2": 0.52}, "spin_polarisation_at_fermi_level_percent": -10, "list_of_orders": [{"order": "parallel spins", "energy_meV_per_magnetic_atom": 0}, {"order": "spins opposed in half of the Ru1–Ru2 pairs at 2.69 Å, half at 4.55 Å and all of the Ru2–Ru2 pairs at 4.65 Å (0.3 μB on Ru)", "energy_meV_per_magnetic_atom": 3.2}, {"order": "spins opposed in all of the Ru2–Ru2 pairs at 4.65 Å (0.3 μB on only 3/4 of the Ru)", "energy_meV_per_magnetic_atom": 3.4}]}, "ground_state": {"method": "r²SCAN", "program": "dft", "energy_above_hull_meV_per_atom": 67}, "notes_on_the_results": {"notes": ["By their coarse meshes of k-points, the list's energies can be several meV off.", "The polarisation is averaged over about 0.1 eV, and is negative since it favours the minority spin.", "The crystal's relaxation began in space group Cmcm with 12 atoms in the primitive cell, and ended within 0.03 Å of the higher symmetry of space group P6_3/mmc.", "The magnetic order is undecided, since the lowest states are too close to rank with confidence. One of them has a net moment of 0.3 μB per formula unit, and the values are for another. DFT often gives a metal weak moments that the real one lacks, so this one's may not be real.", "This is the lowest state found from 26 collinear starts. The list's distances and energies, per Ru, are from rougher runs with fewer k-points, on the structure relaxed from parallel spins. With the two compared states relaxed and with the full k-points, the best other state, which has no moments, lies 0.7 meV per Ru higher. The list leaves out further states, from +6.0 up.", "The ground state leaves out spin–orbit coupling, which is strong on Ru, and can change or remove the moments, and with them the order and any gap."]}}